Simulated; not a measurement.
{"material": "amorphous Ge₂₉In₁₄Se₄₀Te₁₇", "nominal_atomic_percent": {"Ge": 29.0, "In": 14.0, "Se": 40.0, "Te": 17.0}, "how_its_cells_were_made": "A learned potential (a NEP) cooled 6 melts of about 100 atoms (starting temperature 1200 K) at 0.7 K/ps, under 0.3 GPa, and another, PET-MAD, annealed them. VASP, in r²SCAN+rVV10 without spin, then relaxed each glass's atoms and volume at 0 K. The melts were cooled under a load, which was chosen to bring six trial glasses near their measured densities. So fast a quench leaves more disorder than a real glass has, and the composition may really crystallise or unmix.", "cell": "Number 1 of 6. One cell's values scatter about the glass's.", "atoms_in_the_cell": {"Ge": 29, "In": 14, "Se": 40, "Te": 17}, "structure": {"method": "A learned potential's quench, last relaxed in r²SCAN+rVV10 by our DFT code.", "cubic_cell_side_angstrom": 14.225, "positions_angstrom": {"Ge": [[3.31, 12.97, 3.41], [9.72, 9.29, 3.8], [2.55, 1.96, 3.85], [8.62, 0.1, 12.71], [9.08, 6.75, 10.26], [0.07, 13.53, 2.67], [11.57, 12.32, 11.35], [6.58, 7.39, 13.66], [2.16, 4.97, 7.61], [11.79, 5.89, 1.67], [8.13, 5.98, 6.81], [1.71, 8.4, 8.05], [10.19, 3.43, 14.03], [8.6, 5.48, 13.67], [8.41, 2.04, 9.42], [12.67, 3.71, 6.71], [3.55, 13.06, 11.23], [2.72, 0.45, 0.02], [3.81, 8.99, 1.76], [12.5, 3.58, 10.88], [1.09, 3.38, 13.21], [10.57, 12.38, 1.07], [4.02, 8.08, 7.27], [12.85, 6.13, 10.56], [1.56, 6.12, 4.35], [6.0, 2.29, 5.42], [10.24, 11.52, 6.91], [9.42, 2.41, 6.3], [4.02, 12.62, 7.77]], "In": [[0.51, 11.4, 9.63], [8.11, 3.83, 2.98], [11.91, 0.03, 9.48], [4.42, 4.7, 0.34], [5.39, 5.12, 10.08], [13.39, 9.19, 3.35], [12.47, 10.1, 7.21], [4.08, 8.99, 11.34], [0.92, 7.0, 0.1], [6.85, 11.14, 0.53], [12.23, 2.58, 3.03], [1.29, 1.38, 8.91], [6.99, 10.43, 6.22], [7.78, 12.64, 9.39]], "Se": [[9.44, 6.22, 1.85], [7.95, 1.2, 4.61], [6.36, 13.04, 7.15], [10.23, 6.19, 8.18], [0.36, 6.59, 7.31], [6.41, 9.62, 12.61], [12.43, 4.28, 0.07], [4.07, 0.84, 2.12], [3.5, 2.81, 12.89], [12.79, 8.0, 0.98], [9.88, 2.12, 1.86], [1.69, 12.24, 1.58], [14.01, 13.58, 8.09], [0.99, 2.99, 6.77], [11.69, 2.64, 8.78], [0.93, 10.48, 7.09], [4.64, 13.38, 13.26], [2.92, 4.35, 9.73], [1.14, 14.16, 4.68], [6.91, 3.84, 0.48], [4.75, 11.38, 9.99], [5.06, 10.88, 2.42], [9.48, 4.65, 5.13], [1.59, 8.76, 10.38], [4.37, 10.12, 6.16], [9.85, 13.72, 7.86], [6.94, 0.48, 10.88], [13.72, 1.2, 1.41], [10.9, 6.75, 11.94], [9.03, 11.61, 4.81], [0.17, 2.04, 11.19], [4.01, 1.08, 5.71], [12.82, 5.09, 3.64], [5.58, 3.93, 3.79], [1.31, 12.55, 11.77], [11.87, 1.64, 5.45], [5.39, 7.23, 1.65], [0.78, 5.74, 12.08], [9.2, 12.05, 11.79], [4.63, 6.39, 12.41]], "Te": [[12.69, 11.79, 13.6], [7.9, 4.19, 11.03], [12.06, 7.94, 5.52], [7.51, 13.8, 0.88], [6.58, 3.32, 7.78], [3.94, 0.76, 9.46], [10.91, 1.71, 12.15], [4.05, 5.83, 5.85], [12.29, 9.98, 10.11], [2.35, 9.42, 13.85], [8.67, 10.01, 8.5], [12.33, 11.87, 3.33], [7.54, 8.04, 4.73], [1.97, 4.96, 1.79], [9.34, 9.92, 1.06], [5.83, 7.78, 9.12], [1.96, 8.77, 3.8]]}}, "density": {"method": "The volume that VASP's r²SCAN+rVV10 gave after the learned potential's quench.", "known_error": "It was about 4% under the measured density in 32 chalcogenide glasses and films.", "g_per_cm3": 5.22}, "thermal_conductivity": {"method": "Calculated by the harmonic theory of Allen and Feldman, in r²SCAN+rVV10 without spin, by our plane-wave PAW DFT code. That relaxed the cell's atoms again at its volume, to 0.003 eV/Å, and found its force constants by perturbation theory, at 300 eV and Γ. They were interpolated to 4×4×4 wavevectors. The long-ranged forces of the Born charges are left out in this cell, and the levels there are smeared by 0.05 eV. A mode's diffusivity sums its couplings to the others by the heat flux, and we gave that sum's delta function a Gaussian's standard deviation of 0.38 meV, which is four spacings of the lower half of the modes. The modes have Bose–Einstein statistics, and the structure is frozen at every temperature. Anharmonicity, the long free paths of sound waves, any electrons' heat and a film's interfaces are left out.", "known_error": "It usually reads low, and it failed its check on changes. For about 35 chalcogenide glasses and films at room temperature, it gave a median of about 0.75 of the measured value, and 0.6 to 1.15 for eight in ten. Most bulk selenides read about 0.7, as did Ge₂Sb₂Te₅, the best-measured film, while one laboratory's films and two Te-rich glasses mostly read high. It followed the changes among bulk Ge–Ga–Se glasses, but among like tellurides it did worse than assuming none. Other temperatures are unchecked, and many such glasses soften or crystallise below 600 K.", "at_300_k_w_per_m_k": 0.175, "along_x_y_and_z_at_300_k_w_per_m_k": [0.187, 0.165, 0.173], "by_temperature_w_per_m_k": {"100 K": 0.159, "150 K": 0.168, "200 K": 0.172, "250 K": 0.174, "300 K": 0.175, "400 K": 0.176, "500 K": 0.177, "600 K": 0.177}, "notes_on_the_results": {"cautions": ["Its response to a field was very uneven, or off by over 10% by the program's estimate, so it was run again without the field."]}}, "run_times": ["r²SCAN+rVV10 relaxation, perturbation theory with a field and Allen–Feldman sums in our DFT code (100 atoms): 1,094 s on 16 vCPUs (AMD EPYC).", "r²SCAN+rVV10 relaxation, perturbation theory and Allen–Feldman sums in our DFT code (100 atoms): 891 s on 16 vCPUs (AMD EPYC)."]}